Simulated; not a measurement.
{"formula": "KPt2Se3", "space_group": "R-3m", "property": "Seebeck coefficient against doping and temperature", "of": {"carriers": "electrons"}, "method": {"name": "Boltzmann equation at a constant relaxation time, on HSE06's bands with spin–orbit coupling, as our own script fitted them to its levels and r²SCAN's", "program": "The DFT code and BoltzTraP2 26.3.1", "known_error": "In our tests on 16 doped crystals with gaps under 1 eV in r²SCAN, it missed 66 measured coefficients by 20 μV/K in the median, and nine in ten by under 70."}, "notes": ["BoltzTraP2 interpolated the bands from 150 k-points that symmetry leaves distinct, and misses further points near the edges by about 1 meV.", "Each mass is that of one parabolic band with as many electrons and the same conductivity or Seebeck coefficient.", "The values without an axis are for grains of all orientations side by side.", "While one sign of carrier conducts, the coefficient depends on how the relaxation time changes with energy, and not on its length. The second set of values has scattering in proportion to the density of states, which in doped crystals missed measurements by more, nearly always falling short, and sometimes had the wrong sign.", "The highest power factor is sought among the dopings of 10¹⁷ to 10²¹ per cm³ that give the coefficient the carriers' own sign, and leave the Fermi level within 0.5 eV of the gap.", "Doping only moves the Fermi level in the static crystal's bands, which is crude at 10²¹ per cm³. Phonon drag and polarons are left out, and whether the crystal can be so doped or so heated isn't calculated.", "The remaining notes are on the crystal's structure and ground state.", "With spin–orbit coupling a gap in r²SCAN+rVV10 is usually too narrow, so it needn't be nearer the real one than the gap without."], "caution": "The crystal's structure or ground state is in some doubt; see the notes after the results.", "structure": {"cell": {"a": 7.38, "c": 18.988}, "sites": [["K", "6c", 0, 0, 0.2008], ["Pt", "3a", 0, 0, 0], ["Pt", "9e", 0.5, 0, 0], ["Se", "18h", 0.1626, 0.8374, 0.6003]], "relaxed_in": "r²SCAN+rVV10", "starting_structure": "a calculated one from the Materials Project"}, "values": {"net_doping_per_cm3": [1e+18, 1e+19, 1e+20, 1e+21], "seebeck_coefficient_microvolt_per_K": {"300 K": [-465, -270, -105, -27], "600 K": [-559, -362, -177, -53], "900 K": [-615, -418, -227, -80]}, "seebeck_coefficient_with_scattering_by_density_of_states_microvolt_per_K": {"300 K": [-410, -219, -67, 1], "600 K": [-501, -304, -124, -7], "900 K": [-552, -355, -165, -20]}, "seebeck_coefficient_by_axis_microvolt_per_K": {"a": {"300 K": [-466, -271, -106, -27], "600 K": [-560, -363, -178, -54], "900 K": [-616, -419, -229, -82]}, "c": {"300 K": [-462, -268, -102, -24], "600 K": [-554, -357, -173, -49], "900 K": [-609, -412, -221, -73]}}, "conductivity_over_relaxation_time_1e18_per_ohm_m_s": {"300 K": [0.076, 0.75, 7.1, 50], "600 K": [0.07, 0.7, 6.7, 47], "900 K": [0.063, 0.63, 6.1, 44]}, "conductivity_over_relaxation_time_by_axis_1e18_per_ohm_m_s": {"a": {"300 K": [0.089, 0.88, 8.4, 60], "600 K": [0.082, 0.82, 7.9, 57], "900 K": [0.075, 0.75, 7.2, 54]}, "c": {"300 K": [0.051, 0.5, 4.6, 29], "600 K": [0.045, 0.45, 4.2, 28], "900 K": [0.04, 0.4, 3.8, 26]}}, "undoped_seebeck_coefficient_microvolt_per_K": {"900 K": -533}, "undoped_seebeck_coefficient_with_scattering_by_density_of_states_microvolt_per_K": {"900 K": -781}, "undoped_seebeck_coefficient_by_axis_microvolt_per_K": {"a": {"900 K": -548}, "c": {"900 K": -480}}, "undoped_conductivity_over_relaxation_time_1e18_per_ohm_m_s": {"900 K": 0.0019}, "undoped_conductivity_over_relaxation_time_by_axis_1e18_per_ohm_m_s": {"a": {"900 K": 0.0022}, "c": {"900 K": 0.0012}}, "undoped_carriers_of_each_sign_per_cm3": {"900 K": 2.3e+16}, "fermi_level_above_the_conduction_band_bottom_eV": {"300 K": [-0.07, -0.01, 0.09, 0.36], "600 K": [-0.21, -0.08, 0.06, 0.34], "900 K": [-0.36, -0.18, 0.01, 0.32]}, "conductivity_mass_in_electron_masses": {"300 K": [0.37, 0.37, 0.4, 0.57], "600 K": [0.4, 0.4, 0.42, 0.59], "900 K": [0.44, 0.45, 0.46, 0.63]}, "seebeck_mass_in_electron_masses": {"300 K": [0.8, 0.8, 0.83, 0.89], "600 K": [0.83, 0.83, 0.85, 0.89], "900 K": [0.86, 0.86, 0.87, 0.93]}, "highest_power_factor_over_relaxation_time_1e10_W_per_m_K2_s": {"300 K": 8.1, "600 K": 22, "900 K": 37}, "doping_at_that_power_factor_per_cm3": {"300 K": 7e+19, "600 K": 2e+20, "900 K": 3e+20}, "seebeck_coefficient_at_that_power_factor_microvolt_per_K": {"300 K": -131, "600 K": -140, "900 K": -149}, "gap_of_these_bands_eV": 1.44}, "ground_state": {"method": "r²SCAN+rVV10", "program": "dft", "energy_above_hull_meV_per_atom": 0, "magnetic_order": "none"}, "notes_on_the_results": {"notes": ["The bands are r²SCAN's, corrected by a fit to HSE06's own levels at 34 k-points. Near the edges the fit misses a point that is left out of it by about 5 meV, on average.", "The bands have a gap of 1.44 eV, against a gap of 0.91 eV in r²SCAN with spin–orbit coupling.", "Within 0.3 eV of their bottom, the conduction bands have minima at the zone-boundary point k = (0, 0.5, 1) (3 valleys). Here k is in the reciprocal axes of the conventional cell. Valleys with a barrier of under 15 meV between them count as one.", "The undoped values hang on the gap, and the coefficient above all on the assumption that electrons and holes have the same relaxation time. At 900 K they hold only for a perfect crystal, since a real one's defects can outnumber so few carriers. At 300 and 600 K the gap is too wide for the sums to give them.", "The remaining notes are on the crystal's structure and ground state.", "At its size, the gap in r²SCAN+rVV10 is typically 20 to 40% too narrow, by our tests, and can be under half the real one."]}, "run_times": {"this_property": ["r²SCAN single point, 2 runs (12 atoms): 7 s (3×3×3 k-mesh) and 13 s (5×5×5 k-mesh) on 4 vCPUs (AMD EPYC).", "r²SCAN single point with band energies, 2 runs (12 atoms, 3×3×3 k-mesh): 8 s (bands at 6 k-points) and 18 s (bands at 33 k-points) on 4 vCPUs (AMD EPYC).", "r²SCAN+SOC single point with band energies, 6 runs (12 atoms, 3×3×3 k-mesh): from 7 s (bands at 7 k-points) to 48 s (bands at 46 k-points) on 16 vCPUs, summing to 2.4 min.", "r²SCAN+SOC single point with band energies (12 atoms, 3×3×3 k-mesh, bands at 4 k-points): 38 s on 4 vCPUs (Intel Xeon).", "Gaussian-process model of a hybrid's correction to the bands, 3 runs: 1 to 2 s each on 4 vCPUs (AMD EPYC), summing to 5 s.", "HSE06+SOC single point with band energies, 4 runs (12 atoms, 16 k-points, light settings): from 56 s to 3.2 min (both of those: bands at 6 k-points) on 32 vCPUs, summing to 9.3 min.", "BoltzTraP2, band interpolation and Boltzmann transport (12 atoms, 10 bands, 150 irreducible k-points): 4 s on 4 vCPUs (AMD EPYC).", "BoltzTraP2, band interpolation and search for valleys (12 atoms, 10 bands, 150 irreducible k-points): 3 s on 4 vCPUs (AMD EPYC).", "Together these used 5.7 vCPU-hours."]}}